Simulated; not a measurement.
{"formula": "ZnSiP2", "space_group": "I-42d", "property": "second-order optical susceptibility", "method": {"name": "r²SCAN perturbation theory to third order, for the electrons at low frequency with the ions held", "program": "The DFT code, with our own scripts for the figures over directions", "known_error": "In our tests on 17 crystals with gaps over 1.5 eV in r²SCAN, a main entry was typically 15% from the one measured with infrared light and at worst 3 times it, in NaNO₂, and small entries were far rougher."}, "notes": ["The response has local fields but no excitons, and keeps r²SCAN's own gap, which is about 1.6 eV on its k-mesh, though a mesh can miss the band edges.", "d is half of χ⁽²⁾, in Voigt's notation with x, y and z along a, b and c. Symmetry, and Kleinman's at low frequency, gives the entries that aren't listed, and all change sign in the inverted crystal.", "A powder's d is Kurtz and Perry's root mean square over orientations, which ignores phase matching. The largest d is a size, without its sign.", "A direction in square brackets is a lattice vector's.", "The remaining notes are on the crystal's structure and ground state.", "The gap in r²SCAN is typically 20 to 30% too narrow, by our tests."], "structure": {"cell": {"a": 5.377, "c": 10.466}, "sites": [["Zn", "4a", 0, 0, 0], ["Si", "4b", 0, 0, 0.5], ["P", "8d", 0.2668, 0.25, 0.125]], "relaxed_in": "r²SCAN", "starting_structure": "a calculated one from the Open Quantum Materials Database"}, "values": {"powder_d_pm_per_V": 44.3, "largest_d_with_pump_and_harmonic_polarised_alike_pm_per_V": 60.5, "light_polarised_for_that_d": "along [221]", "d_pm_per_V": {"d14": 52.4}, "refractive_indices_for_light_polarised": {"across c": 3.076, "along c": 3.091}, "miller_ratio_pm_per_V": 0.072}, "measured": ["Measured: refractive index 3.31 (at 600 nm, in the basal plane, 300 K).", "Measured: refractive index 3.06 (at 900 nm, in the basal plane, 300 K)."], "ground_state": {"method": "r²SCAN", "program": "dft", "energy_above_hull_meV_per_atom": 0, "magnetic_order": "none"}, "notes_on_the_results": {"notes": ["Miller's ratio is the powder's d over the cube of the mean linear susceptibility. The run bounds its own numerical error at 0.74 pm/V in an entry of d."]}, "run_times": {"this_property": ["r²SCAN DFPT Raman tensors and χ⁽²⁾ with their ground state (8 atoms, 5×5×5 k-mesh, 640-point k-mesh for the field's response in a reduced basis): 7.1 min on 16 vCPUs (AMD EPYC)."]}}